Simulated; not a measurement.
{"formula": "RbC3O3", "space_group": "C2/m", "property": "phonon spectrum", "method": {"name": "harmonic phonons by finite displacements in r²SCAN", "program": "The DFT code for the forces and phonopy 4.13 for the interpolation, with our own scripts for the force constants and sums", "known_error": "In our tests of r²SCAN on insulators without moments, the highest optical frequency at Γ, without any longitudinal shift, was typically 1.3% from the measured one (91 crystals) and the entropy at 298 K 1.2% (62), with nine in ten within about 6 and 4%, but one soft polar mode was 30% too low."}, "notes": ["The force constants are from frozen waves at 6 distinct wavevectors, on a superlattice that is at least 7 Å across.", "The LO–TO splitting is from Born charges and ε∞ found by perturbation theory with r²SCAN.", "The sums over the modes are given whether or not the crystal survives to each temperature, and leave out anharmonicity and thermal expansion.", "An instability between the calculated wavevectors could be missed, as could a weak one to a uniform strain.", "The Debye temperature is that of a Debye spectrum with the same mean frequency, and can lie far from the usual one, which rests on the sound waves.", "The dispersion's lines are in the reciprocal axes of the conventional cell, and run from Γ up to the wave that doubles the primitive cell. A point with * is interpolated, which is least sure for the lowest branches, and can make a real mode imaginary. At ζ = 0 the longitudinal modes have their shift for that direction. On a superlattice under 10 Å across, a low mode with * can be off by half or more, as one was in our test of HfVGe. Here the interpolation may well make the lowest modes too soft.", "Wavevectors q are in the reciprocal axes of the conventional cell.", "The remaining notes are on the crystal's structure and ground state.", "The gap in r²SCAN is typically 20 to 30% too narrow, by our tests."], "caution": "Some of these results are doubtful; see the notes after them.", "structure": {"cell": {"a": 12.476, "b": 8.4, "c": 3.765, "beta": 97.91}, "sites": [["Rb", "4i", 0.1621, 0, 0.5859], ["C", "4g", 0, 0.3232, 0], ["C", "8j", 0.0891, 0.4119, 0.8689], ["O", "4g", 0, 0.1754, 0], ["O", "8j", 0.1643, 0.3395, 0.7573]], "relaxed_in": "r²SCAN", "starting_structure": "a measured one from the Crystallography Open Database"}, "values": {"has_imaginary_modes": false, "highest_frequency_cm-1": 1677, "optical_frequencies_at_gamma_cm-1": [42, 54, 55, 66, 85, 87, 103, 103, 104, 108, 122, 128, 227, 351, 365, 395, 397, 415, 441, 443, 462, 462, 549, 681, 735, 743, 831, 864, 1066, 1068, 1268, 1270, 1292, 1520, 1527, 1588, 1598, 1628, 1677], "frequencies_at_zone_boundary_cm-1": {"q = (1/2, 1/2, 0)": [27, 32, 43, 52, 63, 71, 79, 84, 93, 101, 102, 109, 110, 121, 122, 233, 351, 360, 395, 400, 411, 440, 445, 461, 462, 546, 684, 735, 743, 831, 864, 1066, 1069, 1268, 1270, 1292, 1529, 1580, 1601, 1607, 1634, 1674], "q = (1, 0, 1/2)": [34, 45, 57, 67, 71, 74, 79, 96, 97, 106, 110, 114, 114, 120, 128, 271, 351, 362, 395, 396, 412, 438, 444, 459, 472, 549, 683, 737, 741, 828, 864, 1067, 1068, 1267, 1270, 1293, 1488, 1524, 1581, 1586, 1632, 1659], "q = (1, 0, 0)": [36, 41, 42, 44, 59, 67, 69, 70, 96, 98, 107, 108, 116, 117, 119, 238, 350, 365, 396, 397, 410, 439, 448, 461, 461, 548, 682, 735, 743, 831, 864, 1067, 1068, 1268, 1270, 1292, 1542, 1584, 1591, 1598, 1637, 1673], "q = (0, 0, 1/2)": [50, 56, 57, 67, 79, 79, 88, 89, 95, 98, 110, 116, 118, 127, 131, 267, 349, 363, 395, 396, 410, 439, 445, 463, 472, 548, 682, 737, 741, 829, 864, 1067, 1067, 1267, 1271, 1293, 1477, 1510, 1586, 1587, 1630, 1661], "q = (1/2, 1/2, 1/2)": [53, 62, 66, 71, 77, 79, 82, 92, 98, 103, 103, 116, 120, 124, 128, 266, 350, 358, 396, 398, 410, 439, 442, 461, 473, 546, 685, 737, 741, 828, 864, 1066, 1068, 1266, 1271, 1293, 1494, 1516, 1580, 1586, 1634, 1659]}, "dispersion_cm-1": {"(ζ, 0, 0)": {"ζ = 0": [0, 0, 0, 42, 54, 62, 66, 85, 87, 103, 103, 108, 122, 128, 134, 231, 351, 365, 396, 397, 415, 441, 443, 462, 462, 549, 681, 735, 743, 831, 864, 1067, 1068, 1268, 1270, 1292, 1527, 1588, 1596, 1598, 1628, 1677], "ζ = 1/2*": [24, 29, 40, 45, 48, 62, 70, 81, 86, 93, 104, 109, 122, 124, 126, 235, 348, 366, 395, 397, 411, 439, 446, 461, 462, 551, 683, 735, 743, 831, 864, 1067, 1068, 1268, 1269, 1292, 1534, 1586, 1591, 1600, 1633, 1676], "ζ = 1": [36, 41, 42, 44, 59, 67, 69, 70, 96, 98, 107, 108, 116, 117, 119, 238, 350, 365, 396, 397, 410, 439, 448, 461, 461, 548, 682, 735, 743, 831, 864, 1067, 1068, 1268, 1270, 1292, 1542, 1584, 1591, 1598, 1637, 1673]}, "(0, ζ, 0)": {"ζ = 0": [0, 0, 0, 42, 55, 58, 66, 85, 87, 103, 103, 104, 108, 128, 154, 227, 351, 365, 395, 398, 415, 441, 443, 462, 462, 549, 681, 735, 743, 831, 864, 1067, 1068, 1268, 1270, 1292, 1520, 1588, 1598, 1614, 1628, 1677], "ζ = 1/2*": [16, 40, 46, 52, 64, 71, 82, 86, 97, 100, 103, 108, 109, 119, 122, 232, 353, 359, 396, 400, 411, 443, 443, 461, 461, 544, 682, 735, 743, 831, 864, 1067, 1069, 1268, 1270, 1292, 1539, 1571, 1601, 1607, 1635, 1674], "ζ = 1": [36, 41, 42, 44, 59, 67, 69, 70, 96, 98, 107, 108, 116, 117, 119, 238, 350, 365, 396, 397, 410, 439, 448, 461, 461, 548, 682, 735, 743, 831, 864, 1067, 1068, 1268, 1270, 1292, 1542, 1584, 1591, 1598, 1637, 1673]}, "(0, 0, ζ)": {"ζ = 0": [0, 0, 0, 42, 54, 66, 72, 85, 87, 103, 103, 108, 111, 122, 128, 268, 351, 365, 395, 397, 415, 441, 443, 462, 462, 549, 681, 735, 743, 831, 864, 1067, 1068, 1268, 1270, 1292, 1527, 1547, 1588, 1598, 1628, 1677], "ζ = 1/4*": [28, 31, 50, 55, 62, 74, 80, 87, 93, 97, 104, 114, 119, 125, 129, 267, 349, 364, 395, 396, 412, 440, 444, 463, 467, 549, 682, 736, 742, 830, 864, 1067, 1067, 1268, 1270, 1293, 1501, 1528, 1587, 1593, 1630, 1669], "ζ = 1/2": [50, 56, 57, 67, 79, 79, 88, 89, 95, 98, 110, 116, 118, 127, 131, 267, 349, 363, 395, 396, 410, 439, 445, 463, 472, 548, 682, 737, 741, 829, 864, 1067, 1067, 1267, 1271, 1293, 1477, 1510, 1586, 1587, 1630, 1661]}}, "density_of_states": {"bin_width_cm-1": 100, "percent_of_modes": [22, 13, 2, 10, 12, 2, 2, 5, 5, 0, 5, 0, 7, 0, 1, 8, 6]}, "mean_frequency_cm-1": 599, "mean_frequency_by_element_cm-1": {"Rb": 74, "C": 903, "O": 470}, "debye_temperature_of_the_mean_frequency_K": 1149, "widest_gap_cm-1": 202, "branch_groups": [{"branches": 15, "range_cm-1": [0, 154], "kinetic_energy_percent": {"O": 46, "Rb": 40, "C": 14}}, {"branches": 1, "range_cm-1": [227, 276], "kinetic_energy_percent": {"C": 54, "O": 45}}, {"branches": 2, "range_cm-1": [347, 366], "kinetic_energy_percent": {"O": 74, "C": 26}}, {"branches": 2, "range_cm-1": [393, 400], "kinetic_energy_percent": {"O": 88, "C": 12}}, {"branches": 1, "range_cm-1": [409, 415], "kinetic_energy_percent": {"O": 96}}, {"branches": 2, "range_cm-1": [438, 448], "kinetic_energy_percent": {"O": 79, "C": 21}}, {"branches": 2, "range_cm-1": [459, 473], "kinetic_energy_percent": {"C": 81, "O": 19}}, {"branches": 1, "range_cm-1": [543, 552], "kinetic_energy_percent": {"O": 64, "C": 36}}, {"branches": 1, "range_cm-1": [679, 686], "kinetic_energy_percent": {"O": 69, "C": 31}}, {"branches": 2, "range_cm-1": [735, 743], "kinetic_energy_percent": {"C": 91}}, {"branches": 1, "range_cm-1": [828, 831], "kinetic_energy_percent": {"C": 95}}, {"branches": 1, "range_cm-1": [864, 864], "kinetic_energy_percent": {"C": 81, "O": 19}}, {"branches": 2, "range_cm-1": [1066, 1069], "kinetic_energy_percent": {"C": 81, "O": 19}}, {"branches": 2, "range_cm-1": [1266, 1271], "kinetic_energy_percent": {"C": 84, "O": 16}}, {"branches": 1, "range_cm-1": [1292, 1293], "kinetic_energy_percent": {"C": 100}}, {"branches": 4, "range_cm-1": [1477, 1614], "kinetic_energy_percent": {"C": 66, "O": 34}}, {"branches": 1, "range_cm-1": [1628, 1637], "kinetic_energy_percent": {"C": 69, "O": 31}}, {"branches": 1, "range_cm-1": [1659, 1677], "kinetic_energy_percent": {"C": 64, "O": 36}}], "zero_point_energy_meV_per_atom": 111.4, "vibrational_free_energy_meV_per_atom": {"50 K": 111, "100 K": 107, "200 K": 95, "298 K": 76, "600 K": -11, "1000 K": -174}, "vibrational_entropy_J_per_K_mol_atoms": {"50 K": 3.7, "100 K": 8.6, "200 K": 15.8, "298 K": 21.2, "600 K": 33.4, "1000 K": 44.4}, "isochoric_heat_capacity_J_per_K_mol_atoms": {"50 K": 5.6, "100 K": 8.6, "200 K": 12.4, "298 K": 15.0, "600 K": 19.9, "1000 K": 22.6}, "isochoric_specific_heat_at_298_K_J_per_g_K": 0.619, "mean_on_site_force_constant_N_per_m": {"Rb": 32, "C": 761, "O": 419}, "rms_displacement_along_one_axis_at_298_K_Å": null, "rms_displacement_along_one_axis_at_0_K_Å": null, "rms_displacement_by_axis_at_298_K_Å": null}, "ground_state": {"method": "r²SCAN", "program": "dft", "energy_above_hull_meV_per_atom": 264, "magnetic_order": "none"}, "notes_on_the_results": {"notes": ["No mode is imaginary at the wavevectors that were calculated. Between them the interpolation dips to 40i cm⁻¹ in a few modes, which is probably its own error. Calculated directly at q = (1/2, 0, 1/4), where it gave 40i, the lowest mode is 22 cm⁻¹.", "The optical frequencies at Γ are without the shift of the longitudinal modes, which takes none above the highest.", "The zone's boundary is listed only where a wave doubles the cell. The softest mode there has 76% of its kinetic energy on Rb and 20% on O. Rb moves furthest.", "The displacements are unsettled and may be far off, and the sums at 50 to 200 K are less sure than the rest, since they rest on the longest waves, which the interpolation makes too soft."]}, "run_times": {"this_property": ["r²SCAN single point, 2 runs (14 atoms): 14 s (128 k-points) and 15 s (120 k-points) on 4 vCPUs (AMD EPYC).", "r²SCAN single point, 113 runs: from 4 s (14 atoms, 128 k-points) to 33 s (56 atoms, 30 k-points) on 16 vCPUs (AMD EPYC), summing to 26 min.", "r²SCAN DFPT permittivity and Born charges with their ground state (14 atoms, 112 k-points, further k-points of its own for the field's response): 11 s on 16 vCPUs (AMD EPYC).", "phonopy, phonon spectrum and thermal properties from given force constants (14 atoms): 11 s on 4 vCPUs (Intel Xeon).", "phonopy, phonon density of states from given force constants (14 atoms): 4 s on 4 vCPUs (Intel Xeon).", "phonopy, phonon dispersion from given force constants (14 atoms): 2 s on 4 vCPUs (Intel Xeon).", "Together these used 7.1 vCPU-hours."]}}